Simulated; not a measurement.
{"formula": "C7H8N2OS2", "space_group": "P-1", "property": "Bader charges", "method": {"name": "r²SCAN+rVV10, with Bader's analysis of the density", "program": "our DFT code", "known_error": "In our tests on over 100 crystals, our DFT code's and VASP's mean charges of an element differed by 0.01 e in the median, and by about 0.3 e at most, in perchlorates, where our DFT code's match a calculation with all the electrons."}, "notes": ["Sites are numbered by element in the order of the structure's list, and are given only where an element's atoms differ by 0.05 e or more.", "A Bader charge is not an oxidation state: in a salt it's usually smaller, and in an alloy it also counts how the atoms share the space.", "Our own script averages the atoms' charges, and gives any maximum of the density on a bond between two like atoms of a non-metal or metalloid to those atoms."], "caution": "The crystal's structure or ground state is in some doubt; see the notes after the results.", "values": {"mean_charges_e": {"C": 0.22, "H": 0.13, "O": -1.15, "N": -0.82, "S": 0.1}, "charges_of_unlike_sites_e": {"C1": -0.15, "C2": 0.45, "C3": 0.09, "C4": 0.01, "C5": 0.46, "C6": 0.67, "C7": -0.02, "H1": 0.04, "H2": 0.16, "H3": 0.1, "H4": 0.07, "H5": 0.08, "H6": 0.47, "H7": 0.08, "H8": 0.07, "N1": -0.76, "N2": -0.87, "S1": 0.18, "S2": 0.02}, "mean_basin_volumes_Å3": {"C": 10.3, "H": 5.9, "O": 12.7, "N": 13.2, "S": 26.9}}, "structure": {"cell": {"a": 3.88, "b": 8.757, "c": 12.716, "alpha": 94.96, "beta": 92.26, "gamma": 98.97}, "sites": [["C", "2i", 0.0375, 0.4713, 0.1465], ["C", "2i", 0.1753, 0.8152, 0.5297], ["C", "2i", 0.2477, 0.1863, 0.1167], ["C", "2i", 0.3008, 0.6802, 0.505], ["C", "2i", 0.3116, 0.8176, 0.3646], ["C", "2i", 0.3498, 0.8792, 0.2654], ["C", "2i", 0.3888, 0.6809, 0.398], ["H", "2i", 0.0523, 0.4479, 0.7945], ["H", "2i", 0.0745, 0.8653, 0.6002], ["H", "2i", 0.1655, 0.5674, 0.9159], ["H", "2i", 0.2732, 0.5274, 0.1128], ["H", "2i", 0.3263, 0.5923, 0.5576], ["H", "2i", 0.4017, 0.9741, 0.0927], ["H", "2i", 0.4543, 0.8069, 0.2041], ["H", "2i", 0.4979, 0.5939, 0.3504], ["O", "2i", 0.1801, 0.8994, 0.4453], ["N", "2i", 0.2669, 0.0126, 0.2475], ["N", "2i", 0.3153, 0.0509, 0.1477], ["S", "2i", 0.1216, 0.3111, 0.2178], ["S", "2i", 0.2867, 0.2245, 0.991]], "relaxed_in": "r²SCAN+rVV10", "starting_structure": "a measured one from the Crystallography Open Database"}, "ground_state": {"method": "r²SCAN+rVV10", "program": "our DFT code", "energy_above_hull_meV_per_atom": 300, "magnetic_order": "none"}, "notes_on_the_results": {"notes": ["The remaining notes are on the crystal's structure and ground state.", "Its volume ends 8% smaller than in the measured structure from which it began. The calculation leaves out thermal and zero-point expansion.", "In our tests on crystals of molecules, so narrow a gap in r²SCAN+rVV10 was typically 25 to 40% narrower than HSE06's, which may itself be too narrow."]}, "run_times": {"this_property": ["Our DFT code, r²SCAN+rVV10 single point with Bader charges (40 atoms, 112 k-points): 27 s on 16 vCPUs (AMD EPYC)."]}}